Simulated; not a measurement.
{"film": "amorphous La₂O₃", "gas": "HBr", "bond": "La–O", "reaction": "La–O + HBr → La–Br + H–O", "method": "Plane-wave PAW DFT in VASP 6.6.1, at Γ, in fixed periodic cells with one molecule and no spin. The learned potential PET-MAD, with D3(BJ), proposed paths from each bond's roomiest sides, chose the bonds that DFT repeats, and chose the optimiser's steps. r²SCAN+rVV10 converged every minimum and saddle on its own forces at 400 eV, and relaxed down both sides of each saddle. Vibrations, and the energies that an outcome or a doubt quotes, are also at those settings. The other energies are single points at those structures, at 600 eV and with harder PAW datasets for most non-metals, in r²SCAN+rVV10, r²SCAN, rev-vdW-DF2 and PBE0-D3(BJ), of which the last three may prefer other structures. The top and the products were also tried as a triplet and with opposed spins, in r²SCAN+rVV10.", "cells": "The film is modelled by 6 periodic cells, with no surface, which were chosen from 9 for a low energy and a wide gap. First the learned potential PET-MAD-S 1.6 quenched them from the melt at a median of about 400 K/ps, with springs to keep hot anions from pairing. r²SCAN, in an earlier build of our DFT code, then aged each by keeping whichever of over 100 local disturbances lowered it, and r²SCAN+rVV10 relaxed it to zero stress. This record uses 3 of them, with their atoms relaxed again in VASP.", "atoms_in_a_cell": {"La": 42, "O": 63}, "check_against_measurements": "These reactions missed our check against the literature, which is thin, and covers only H₂O and H₂ at Si–O, Ge–O, Si–Si and Si–N. With zero-point energies, r²SCAN+rVV10's lowest energies of reaction were 0.5 to 1.6 eV under four measured enthalpies, in silica, a sodium silicate and amorphous silicon, with one sign right. That mean error of 1.1 eV, or 530% of their size, misses both our first mark of 35% and the looser 0.3 eV that replaced it. Looking afterwards, we found each measured value between our lowest and typical ones, so these quickly made cells' most strained bonds are probably weaker than those that such measurements see. Only two of three measured orders were right, as H₂ came out harder to free from silicon than from its nitride. Two barriers met their mark of 25% on average, which says little: H₂'s release from silicon was 36% too high, and SiO₂'s typical barrier for H₂O matched a value that a model only extrapolates from the growth of cracks.", "known_errors": "In 14 such reactions of small molecules, all four functionals put the top too low against CCSD(T), by 0.16 to 0.23 eV on average (12 to 18%). So their agreement doesn't bound the error, and a rate may be 10³ to 10⁴ times too high at 25 °C, though tunnelling would raise the true one. Their energies of reaction were 0.03 to 0.05 eV off (4 to 8%). At 26 bonds in films, none of them a sulphide or selenide, our second DFT code agreed in r²SCAN+rVV10 to about 0.01 eV (1 to 2%). So did a 2×2×2 mesh, but for In₂O₃ and silicon's Si–Si, where it was 0.05 to 0.08 eV higher (3 to 13%). The search can miss the molecule's lowest pose near a bond, which leaves a barrier too low. The rest is by the learned potential. In a cell twice as wide, tops moved by 0.05 eV on average (3%) and products by 0.08 eV (13%), mostly down. The choice of random bonds leaves a typical value unsure by about 0.2 eV (11% of a top, and 27% of an energy of reaction), and a lowest value depends on these cells' few most strained bonds. The search is less sure in a film with a metal. In three of six such cases, twice the effort found a top or products 0.3 to 0.4 eV lower (about half the lowest values' mean size). It moved medians by up to 0.4 eV (45% of their mean size) for H₂O, and by up to 1.9 eV (160%) for HBr in Al₂O₃, so a large molecule's typical values in a dense film mean little.", "definitions": "The molecule H–Y splits across one of the film's bonds M–X, to give M–Y and X–H. Here M is La, X is O, and Y is the molecule's Br. At a metal, Y usually ends among several cations, of which M is only one and needn't be the nearest, so a film's different bonds can give much the same products. Energies over the free gas include the strain of making room in a cell of fixed volume, which a surface would spare, and which can outweigh the bonds' own energies in a dense film or for a large molecule. The molecule reacts alone, inside the film. A second molecule, a surface, a charge or a radical can lower the barrier greatly. Other reactions, as where H goes to an atom that isn't bonded to M, weren't searched, and may be easier or end lower. These products too may lie lower once they have moved further apart. The top is the path's highest saddle, and the barrier counts from the lowest minimum found before it, which is usually the intact molecule near the bond or bound to M. Its way through the film to that minimum isn't included, and may be the slower step. The potential also proposed other forms of the molecule and of the products near the path's two ends, and the ways between those and the path weren't followed. The energy of reaction is that of the products' lowest form found. Where the film relaxed lower once the gas was taken away, energies count from that. Rates are for one bond, by harmonic transition-state theory, with no tunnelling or back reaction. Only the molecule, M, X and X's own H vibrate, none more softly than 60 cm⁻¹. A prefactor goes with the barrier as given, and so holds the zero-point term. The rate at 1 bar is the rate once there times the chance that a molecule is there, in equilibrium with an ideal gas, and free energies have each gas at 1 bar. The film needn't last at these temperatures.", "search": "The cells have 752 such bonds. The potential searched 24 at random, and 24 more whose tops or products were their cell's lowest in a quicker look at the rest. At the random ones it found the molecule falling apart once it was put there at 24. Those counts aren't DFT's.", "summary_eV": {"the lowest top over the free gas": {"note": "Of the 5 bonds studied, the molecule falls apart with no barrier once it's put there at 5."}, "the barrier at the bond with the lowest top": {"note": "Of the 5 bonds studied, the molecule falls apart with no barrier once it's put there at 5."}, "the lowest energy of reaction": {"r²SCAN+rVV10": -2.87, "r²SCAN": -2.45, "rev-vdW-DF2": -2.51, "PBE0-D3(BJ)": -3.05, "note": "M and X stay bonded."}, "a typical top over the free gas": {"note": "Of the 3 typical bonds studied, the molecule falls apart with no barrier once it's put there at 3."}, "a typical barrier": {"note": "None is given at a metal, where it would mostly measure dragging a bound molecule from another cation to a crowded bond."}, "a typical energy of reaction": {"r²SCAN+rVV10": -1.18, "r²SCAN": -0.77, "rev-vdW-DF2": -0.92, "PBE0-D3(BJ)": -1.47, "note": "It's over 3 bonds. M and X stay bonded at 3 of them. A doubt at one of them: With the gas taken from the path's start, the film relaxes to a form 0.22 eV over its first, so energies over the bare film may be too high by as much. A doubt at one of them: With the gas taken from the path's start, the film relaxes to a form 0.18 eV over its first, so energies over the bare film may be too high by as much."}}, "methods_agree_on": {"the sign of the lowest energy of reaction": true, "the sign of a typical energy of reaction": true, "the order of their energies of reaction": false}, "bonds": [{"cell": 1, "atoms_M_and_X": [19, 95], "chosen_for": "being typical", "outcome": "Once put beside the bond, the molecule falls apart with no barrier. It was let go from a structure that the potential had relaxed with the molecule held together, which is no minimum, and which r²SCAN+rVV10 at 400 eV puts about 0.9 eV over the free gas. M and X stay bonded in the products.", "over_the_free_gas_and_the_bare_film_eV": {"products": {"r²SCAN+rVV10": -1.2, "r²SCAN": -0.77, "rev-vdW-DF2": -0.96, "PBE0-D3(BJ)": -1.36}}, "r²SCAN+rVV10": {"zero-point_energies_to_add_eV": {"products": 0.17}, "bare_film": {"M's_neighbours_Å": "O 2.35, O 2.40, O 2.41, O 2.44, O 2.50, O 2.50", "X's_neighbours_Å": "La 2.34, La 2.41, La 2.61, La 2.62", "angles_at_X_from_M_degrees": [95, 98, 110], "distances_Å": {"M–X": 2.41}, "Bader_charges": {"M": 2.06, "X": -1.4}, "gap_at_Γ_eV": {"r²SCAN+rVV10": 3.77, "PBE0-D3(BJ)": 5.65}}, "products": {"distances_Å": {"M–X": 2.67, "M–Y": 3.09, "Y–H": 2.25, "X–H": 0.97}, "Bader_charges": {"M": 2.06, "X": -1.35, "Y": -0.7, "H": 0.56}, "Y's_neighbours_Å": "La 3.00, La 3.04, La 3.09, La 3.20, La 3.20, La 3.64, La 3.70", "other_bonds_changed": {"made": {"La–O": 1, "La–Br(Y)": 4}}, "gap_at_Γ_eV": {"r²SCAN+rVV10": 3.76, "PBE0-D3(BJ)": 5.59}}, "atoms_about_M_in_the_products_Å": "La(M) 0.00 0.00 0.00; O 1.29 0.18 -1.96; O 1.90 0.87 1.12; O 1.44 -1.87 0.39; O -1.63 -1.75 0.63; O -1.49 0.09 -2.03; O(X) -2.12 1.44 0.76; H(H) -1.72 2.16 0.24; Br(Y) 0.34 3.06 0.20; La -3.34 -0.44 1.90; La -3.41 1.37 -1.61; La -1.36 2.62 2.88; O -1.89 3.15 -2.08; O -4.59 0.02 -0.07; La -1.89 5.00 -0.48", "rates": {"25 °C": {"free_energy_of_reaction_eV": -0.56}, "400 °C": {"free_energy_of_reaction_eV": 0.06}, "900 °C": {"free_energy_of_reaction_eV": 0.85}}}}, {"cell": 2, "atoms_M_and_X": [10, 71], "chosen_for": "being typical", "outcome": "Once put beside the bond, the molecule falls apart with no barrier. It was let go from a structure that the potential had relaxed with the molecule held together, which is no minimum, and which r²SCAN+rVV10 at 400 eV puts about 1.4 eV over the free gas. M and X stay bonded in the products.", "over_the_free_gas_and_the_bare_film_eV": {"products": {"r²SCAN+rVV10": -1.12, "r²SCAN": -0.71, "rev-vdW-DF2": -0.85, "PBE0-D3(BJ)": -1.44}}, "r²SCAN+rVV10": {"zero-point_energies_to_add_eV": {"products": 0.16}, "bare_film": {"M's_neighbours_Å": "O 2.36, O 2.44, O 2.48, O 2.52, O 2.52, O 2.54, O 3.01", "X's_neighbours_Å": "La 2.45, La 2.48, La 2.53, La 2.53", "angles_at_X_from_M_degrees": [93, 98, 103], "distances_Å": {"M–X": 2.48}, "Bader_charges": {"M": 2.07, "X": -1.4}, "gap_at_Γ_eV": {"r²SCAN+rVV10": 3.71, "PBE0-D3(BJ)": 5.51}}, "products": {"distances_Å": {"M–X": 2.6, "M–Y": 3.1, "Y–H": 2.42, "X–H": 0.97}, "Bader_charges": {"M": 2.03, "X": -1.32, "Y": -0.72, "H": 0.56}, "Y's_neighbours_Å": "La 2.95, La 3.09, La 3.10, La 3.18, La 3.47, La 3.62", "other_bonds_changed": {"made": {"La–O": 15, "La–Br(Y)": 4, "La(M)–O": 1}, "parted": {"La–O": 14, "La–O(X)": 1}}, "gap_at_Γ_eV": {"r²SCAN+rVV10": 3.64, "PBE0-D3(BJ)": 5.47}}, "atoms_about_M_in_the_products_Å": "La(M) 0.00 0.00 0.00; O 1.64 1.33 -0.80; O 1.62 -1.70 0.25; O -0.92 1.69 -1.53; O(X) -0.56 -0.99 2.33; O -0.70 -2.14 -1.41; O -1.07 1.93 1.58; O -2.60 -0.93 0.43; H(H) 0.12 -0.47 2.79; Br(Y) 2.01 0.91 2.18; La -0.45 -3.11 1.03; La -2.68 0.50 2.29; O 1.00 -3.33 3.17; O -2.32 -0.45 4.52; La -1.09 -2.45 4.48; La 2.13 0.35 5.07", "rates": {"25 °C": {"free_energy_of_reaction_eV": -0.5}, "400 °C": {"free_energy_of_reaction_eV": 0.09}, "900 °C": {"free_energy_of_reaction_eV": 0.86}}}, "doubts": ["Some of these results are doubtful; see the notes after them."], "notes_on_the_results": {"doubts": ["With the gas taken from the path's start, the film relaxes to a form 0.22 eV over its first, so energies over the bare film may be too high by as much."]}}, {"cell": 2, "atoms_M_and_X": [12, 96], "chosen_for": "being typical", "outcome": "Once put beside the bond, the molecule falls apart with no barrier. It was let go from a structure that the potential had relaxed with the molecule held together, which is no minimum, and which r²SCAN+rVV10 at 400 eV puts about 1.1 eV over the free gas. M and X stay bonded in the products.", "over_the_free_gas_and_the_bare_film_eV": {"products": {"r²SCAN+rVV10": -1.23, "r²SCAN": -0.83, "rev-vdW-DF2": -0.96, "PBE0-D3(BJ)": -1.61}}, "r²SCAN+rVV10": {"zero-point_energies_to_add_eV": {"products": 0.15}, "bare_film": {"M's_neighbours_Å": "O 2.39, O 2.42, O 2.43, O 2.46, O 2.50, O 2.82, O 3.11", "X's_neighbours_Å": "La 2.40, La 2.46, La 2.46, La 2.56", "angles_at_X_from_M_degrees": [104, 106, 135], "distances_Å": {"M–X": 2.46}, "Bader_charges": {"M": 2.08, "X": -1.4}, "gap_at_Γ_eV": {"r²SCAN+rVV10": 3.71, "PBE0-D3(BJ)": 5.51}}, "products": {"distances_Å": {"M–X": 2.58, "M–Y": 3.42, "Y–H": 2.68, "X–H": 0.97}, "Bader_charges": {"M": 2.09, "X": -1.33, "Y": -0.73, "H": 0.55}, "Y's_neighbours_Å": "La 2.99, La 3.14, La 3.15, La 3.37, La 3.42, La 3.54, La 3.55", "other_bonds_changed": {"made": {"La–O": 5, "La–Br(Y)": 5}, "parted": {"La–O": 6, "La–O(X)": 1}}, "gap_at_Γ_eV": {"r²SCAN+rVV10": 3.91, "PBE0-D3(BJ)": 5.74}}, "atoms_about_M_in_the_products_Å": "La(M) 0.00 0.00 0.00; O -1.06 1.50 1.44; O 1.30 1.18 -1.60; O -0.77 -1.21 -1.92; O -1.95 -1.38 0.67; O(X) 0.71 -1.17 2.19; O -1.87 1.47 -1.63; H(H) 1.45 -0.60 2.47; Br(Y) 3.35 -0.13 0.65; La 2.07 -3.26 1.69; La -0.07 -1.45 4.57; O 1.78 0.77 4.53; La 3.53 1.47 3.17", "rates": {"25 °C": {"free_energy_of_reaction_eV": -0.63}, "400 °C": {"free_energy_of_reaction_eV": -0.05}, "900 °C": {"free_energy_of_reaction_eV": 0.69}}}, "doubts": ["Some of these results are doubtful; see the notes after them."], "notes_on_the_results": {"doubts": ["With the gas taken from the path's start, the film relaxes to a form 0.18 eV over its first, so energies over the bare film may be too high by as much."]}}, {"cell": 2, "atoms_M_and_X": [26, 79], "chosen_for": "a low top", "outcome": "Once put beside the bond, the molecule falls apart with no barrier. It was let go from a structure that the potential had relaxed with the molecule held together, which is no minimum, and which r²SCAN+rVV10 at 400 eV puts about 0.0 eV under the free gas. M and X stay bonded in the products.", "over_the_free_gas_and_the_bare_film_eV": {"products": {"r²SCAN+rVV10": -2.67, "r²SCAN": -2.25, "rev-vdW-DF2": -2.31, "PBE0-D3(BJ)": -2.94}}, "r²SCAN+rVV10": {"zero-point_energies_to_add_eV": {"products": 0.16}, "bare_film": {"M's_neighbours_Å": "O 2.26, O 2.33, O 2.47, O 2.51, O 2.53, O 2.68", "X's_neighbours_Å": "La 2.31, La 2.50, La 2.52, La 2.53", "angles_at_X_from_M_degrees": [98, 106, 139], "distances_Å": {"M–X": 2.53}, "Bader_charges": {"M": 2.06, "X": -1.38}, "gap_at_Γ_eV": {"r²SCAN+rVV10": 3.71, "PBE0-D3(BJ)": 5.51}}, "products": {"distances_Å": {"M–X": 2.48, "M–Y": 3.2, "Y–H": 2.54, "X–H": 0.98}, "Bader_charges": {"M": 2.08, "X": -1.36, "Y": -0.75, "H": 0.59}, "Y's_neighbours_Å": "La 3.03, La 3.20, La 3.22, La 3.23, La 3.45, La 3.53", "other_bonds_changed": {"made": {"La–O": 11, "La–Br(Y)": 5}, "parted": {"La–O": 8, "La(M)–O": 1, "La–O(X)": 1}}, "gap_at_Γ_eV": {"r²SCAN+rVV10": 3.88, "PBE0-D3(BJ)": 5.7}}, "atoms_about_M_in_the_products_Å": "La(M) 0.00 0.00 0.00; O 0.61 -1.26 1.85; O -2.03 -0.65 -0.94; O 1.04 -1.09 -1.78; O 1.61 1.36 1.03; O(X) -0.94 2.28 0.22; H(H) -1.88 2.10 0.37; Br(Y) -2.18 0.47 2.30; La 0.71 3.57 1.58; O -3.65 2.69 -0.51; La -1.74 4.06 -1.23", "rates": {"25 °C": {"free_energy_of_reaction_eV": -2.06}, "400 °C": {"free_energy_of_reaction_eV": -1.48}, "900 °C": {"free_energy_of_reaction_eV": -0.74}}}, "doubts": ["Some of these results are doubtful; see the notes after them."], "notes_on_the_results": {"doubts": ["With the gas taken from the path's start, the film relaxes to a form 0.68 eV over its first, so energies over the bare film may be too high by as much."]}}, {"cell": 3, "atoms_M_and_X": [31, 66], "chosen_for": "a low top and low products", "no_result": "r²SCAN+rVV10 gave no result here. The products didn't come to rest."}, {"cell": 3, "atoms_M_and_X": [34, 91], "chosen_for": "a low top", "no_result": "r²SCAN+rVV10 gave no result here. The products didn't come to rest."}, {"cell": 3, "atoms_M_and_X": [34, 96], "chosen_for": "low products", "outcome": "Once put beside the bond, the molecule falls apart with no barrier. It was let go from a structure that the potential had relaxed with the molecule held together, which is no minimum, and which r²SCAN+rVV10 at 400 eV puts about 0.1 eV under the free gas. The products' lowest form is 0.07 eV under the path's own end. M and X stay bonded in the products.", "over_the_free_gas_and_the_bare_film_eV": {"products": {"r²SCAN+rVV10": -2.87, "r²SCAN": -2.45, "rev-vdW-DF2": -2.51, "PBE0-D3(BJ)": -3.05}}, "r²SCAN+rVV10": {"zero-point_energies_to_add_eV": {"products": 0.16}, "bare_film": {"M's_neighbours_Å": "O 2.36, O 2.36, O 2.38, O 2.54, O 2.61, O 2.69", "X's_neighbours_Å": "La 2.29, La 2.30, La 2.36", "angles_at_X_from_M_degrees": [105, 114], "distances_Å": {"M–X": 2.36}, "Bader_charges": {"M": 2.12, "X": -1.36}, "gap_at_Γ_eV": {"r²SCAN+rVV10": 3.56, "PBE0-D3(BJ)": 5.41}}, "products": {"distances_Å": {"M–X": 2.55, "M–Y": 3.24, "Y–H": 3.34, "X–H": 1.01}, "Bader_charges": {"M": 2.07, "X": -1.4, "Y": -0.78, "H": 0.6}, "Y's_neighbours_Å": "La 3.22, La 3.24, La 3.35, La 3.55, La 3.55, La 3.61", "other_bonds_changed": {"made": {"La–O": 6, "La–Br(Y)": 2, "La–O(X)": 1}, "parted": {"La–O": 5, "La(M)–O": 1}}, "gap_at_Γ_eV": {"r²SCAN+rVV10": 3.55, "PBE0-D3(BJ)": 5.42}}, "atoms_about_M_in_the_products_Å": "La(M) 0.00 0.00 0.00; O 0.56 0.93 1.97; O -1.99 -0.23 -1.26; O -1.50 -1.10 1.47; O -0.14 2.40 -0.68; O(X) 2.13 -1.40 0.11; H(H) 2.56 -0.49 0.11; Br(Y) 1.27 -0.28 -2.97; O 3.38 0.87 -0.14; La 1.32 -3.29 -1.50; O 1.00 -3.65 1.19; La 4.45 -0.99 -1.42; La 3.37 -3.39 1.47", "rates": {"25 °C": {"free_energy_of_reaction_eV": -2.28}, "400 °C": {"free_energy_of_reaction_eV": -1.7}, "900 °C": {"free_energy_of_reaction_eV": -0.95}}}}], "run_times": ["r²SCAN+rVV10 relaxation of the film alone, in VASP, 3 runs (105 atoms): 700 to 2,039 s each on 16 vCPUs (AMD EPYC).", "a search for the reaction's paths with the learned potential PET-MAD and D3(BJ), 3 runs (107 atoms): 6,253 to 6,905 s each on 8 vCPUs (AMD EPYC).", "r²SCAN+rVV10 search for the saddle and its two sides, in VASP, with the learned potential PET-MAD choosing the steps, 7 runs (107 atoms): 2,615 to 24,689 s each on 16 vCPUs (AMD EPYC).", "r²SCAN+rVV10 relaxation of the products, in VASP, with the learned potential PET-MAD choosing the steps, 7 runs (107 atoms): 1,016 to 12,982 s each on 16 vCPUs (AMD EPYC, Intel Xeon).", "single points in r²SCAN+rVV10, then rev-vdW-DF2, then r²SCAN, then PBE0-D3(BJ), in VASP, 9 runs (2 to 107 atoms): 338 to 13,747 s each on 16 vCPUs (AMD EPYC, Intel Xeon).", "r²SCAN+rVV10 vibrations of the reacting atoms, by finite differences, in VASP, 10 runs (105 to 107 atoms): 2,111 to 7,696 s each on 16 vCPUs (AMD EPYC, Intel Xeon).", "r²SCAN+rVV10 single points with no spin, opposed spins and as a triplet, in VASP, 5 runs (107 atoms): 2,144 to 6,737 s each on 16 vCPUs (AMD EPYC, Intel Xeon).", "r²SCAN+rVV10 relaxation of the film once the gas is taken out, in VASP, with the learned potential PET-MAD choosing the steps, 5 runs (105 atoms): 1,670 to 18,508 s each on 16 vCPUs (AMD EPYC).", "r²SCAN+rVV10 relaxation and vibrations of the free gas, in VASP (2 atoms): 370 s on 16 vCPUs (AMD EPYC)."]}